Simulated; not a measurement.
{"property": "migration barrier of a dopant or an impurity", "host": "Nb", "host_structure": "bcc", "guest": "N", "defect": "interstitial N", "definition": "The highest point of the lowest path that was found on which the guest can travel without end in at least one direction, counted from the defect's lowest form (a form is a relaxed local minimum). As for diffusion in equilibrium, the path needn't pass through that form, though a guest that starts there has to get out of it first. The guest may take a host atom's site while that atom stays beside it (within 3.3 Å for the lowest form, unless the path has a lower one, and about 4.7 Å on the way). It leaves out the energy to form the defect, and any trapping at others.", "method": "Plane-wave PAW DFT in our DFT code, on the host's r²SCAN lattice, with the supercell fixed and all atoms free. Forms were relaxed from many starts and joined by climbing-image elastic bands, in r²SCAN at 420 eV, in 128 sites with 2×2×2 k-points. In all it took 10 relaxations and 7 bands in r²SCAN. r²SCAN's barrier is from single points on the deciding structures, at 520 eV with 4×4×4 k-points. It has no spin polarisation. There is no zero-point, thermal, spin–orbit or added dispersion term.", "known_errors": "r²SCAN missed 13 measured barriers of H, C, N and O in elemental metals by 0.18 eV on average (at worst 0.60 too high). No compound was checked. The search can miss a lower form or path. A second one, with other random starts and twice the effort, moved 3 of 97 barriers by over 0.1 eV. VASP, on the same structures, came within 0.02 eV of 18 r²SCAN barriers of closed-shell defects in hosts with a gap, on average, and 0.11 at worst.", "migration_barrier_eV": {"r2SCAN": 1.46}, "r2SCAN_barrier_is_for_travel": "in all three dimensions", "directions": {"about": "These are r²SCAN's as relaxed, and those by extent count from form A. Directions and planes are in the conventional cell, and stand for their equivalents, which together may span more dimensions than one path does. All but the lowest had a lighter search, and so are upper bounds.", "r2SCAN_barriers_by_extent_of_travel_eV": {"in all three dimensions": 1.51}}, "path": {"about": "Structures and energies here are r²SCAN's as relaxed, before the final single points, and energies count from form A. A letter stands for all of a form's copies by symmetry, and a hop may be taken either way. Up to five of the lowest forms are listed, with those on the path. Other atoms than those named may lie well off their sites.", "forms": {"A": {"r2SCAN_energy_eV": 0.0, "is": "N between the sites. Nearest to the guest are 6 Nb at 2.05 to 2.22 Å."}}, "hops": [{"hop": 1, "between": ["A", "A"], "largest_moves": "N by 1.6 Å", "r2SCAN_energies_along_it_eV": [0.0, 0.7, 1.51, 1.14, 0.28, 0.0], "is_the_highest": true}], "a_sequence_of_hops_that_repeats": [1], "at_the_highest_saddle": "Nearest to the guest are 4 Nb at 2.03 Å."}, "r2SCAN_as_relaxed_by_sites_in_the_supercell_eV": {"128": 1.51}, "structures": {"about": "The cells are the host's r²SCAN ones. The atoms are those within 4.5 Å of the guest, in Å from it, as r²SCAN relaxed them. The saddle needn't lie beside the lowest form.", "space_group": "Im-3m (229)", "conventional_cell_ang": [[3.303, 0.0, 0.0], [0.0, 3.303, 0.0], [0.0, 0.0, 3.303]], "supercell_ang": [[0.0, 13.213, 0.0], [13.213, 0.0, 0.0], [0.0, 0.0, -13.213]], "lowest_form": ["N 0.00 0.00 0.00", "Nb 0.00 2.05 0.00", "Nb 0.00 -2.05 0.00", "Nb 1.57 0.00 -1.57", "Nb -1.57 0.00 -1.57", "Nb 1.57 0.00 1.57", "Nb -1.57 0.00 1.57", "Nb 0.00 1.66 -3.31", "Nb 0.00 -1.66 -3.31", "Nb -3.31 1.66 0.00", "Nb 3.31 -1.66 0.00", "Nb 3.31 1.66 0.00", "Nb -3.31 -1.66 0.00", "Nb 0.00 -1.66 3.31", "Nb 0.00 1.66 3.31", "Nb -1.70 -3.37 1.69", "Nb -1.70 3.37 1.69", "Nb 1.70 -3.37 1.69", "Nb 1.70 3.37 1.69", "Nb -1.70 3.37 -1.70", "Nb 1.70 3.37 -1.70", "Nb -1.70 -3.37 -1.70", "Nb 1.70 -3.37 -1.70"], "highest_saddle": ["N 0.00 0.00 0.00", "Nb 0.00 1.83 -0.87", "Nb -1.83 0.00 0.87", "Nb 1.83 0.00 0.87", "Nb 0.00 -1.83 -0.87", "Nb 0.00 1.69 2.49", "Nb -1.69 0.00 -2.50", "Nb 1.70 0.00 -2.50", "Nb 0.00 -1.70 2.50", "Nb -1.66 3.34 0.83", "Nb 1.67 3.34 0.83", "Nb -3.34 1.66 -0.83", "Nb -3.34 -1.67 -0.83", "Nb 3.34 1.66 -0.83", "Nb 3.34 -1.67 -0.83", "Nb -1.66 -3.34 0.83", "Nb 1.67 -3.34 0.83", "Nb 0.00 1.65 -4.11", "Nb -1.65 0.00 4.11", "Nb 1.65 0.00 4.11", "Nb 0.00 -1.66 -4.11"]}, "warnings_in_any_run_including_those_set_aside": {"cutoff_below_recommended": "The cutoff of 420 eV is below the recommended 500 eV."}, "run_times": ["a stretch of the search, which is many r²SCAN relaxations and elastic bands, in our DFT code (129 atoms): 5,953 s on 32 vCPUs (AMD EPYC).", "r²SCAN single point, at the higher cutoff and on the finer mesh, in our DFT code, 2 runs (129 atoms): 451 to 658 s each on 16 vCPUs (AMD EPYC)."]}